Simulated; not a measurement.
{"formula": "K3Sc2PaSe6", "space_group": "C2/m", "property": "magnetic ground state among collinear orders", "method": {"name": "r²SCAN+rVV10", "program": "dft", "known_error": "On compounds of Ce, Yb and the actinides in our tests, it told rightly whether a magnet has a net moment or is an antiferromagnet in 29 of 41, and gave moments to 30 of 43 that have no magnetic order. Its competing phases and elements may have used any of our builds. Put on one zero, their energies agreed within 0.13 meV per atom in nine of ten, but about one magnetic run in fifty ended in another state."}, "notes": ["The moments are spins alone, and a site's is that within a sphere whose radius is about 0.4 of its atom's shortest bond.", "The values with spin–orbit coupling rest on a further run, with no atom moved and the spins started along c. All the others leave it out.", "Few compounds of Pa have been made, so a missing competing phase is likelier than usual.", "A partly filled 5f shell has several states in r²SCAN, and a calculation can end in one that is up to 0.1 eV per atom above the lowest, with another gap and another ranking of the magnetic orders.", "The moments on protactinium are the spins alone, without the orbital moment, which opposes the spin and is usually as large or larger. The real moments on protactinium, and their order, may be quite different, or they may vanish.", "r²SCAN puts the filled 5f levels of protactinium too high and the empty ones too low, which can close a gap.", "r²SCAN+rVV10 can give a metal moments that are too large, or that the real one lacks, and can choose the wrong order."], "caution": "Some of these results are doubtful; see the notes after them.", "structure": {"cell": {"a": 7.029, "b": 12.173, "c": 7.925, "beta": 107.23}, "sites": [["K", "2a", 0, 0, 0], ["K", "4g", 0, 0.336, 0], ["Sc", "4h", 0, 0.1671, 0.5], ["Pa", "2d", 0, 0.5, 0.5], ["Se", "4i", 0.2224, 0, 0.703], ["Se", "8j", 0.2408, 0.3274, 0.7041]], "relaxed_in": "r²SCAN+rVV10", "starting_structure": "a calculated one from the Alexandria database"}, "values": {"magnetic_order": "antiferromagnetic", "kind_of_order_is_decided_in_this_method": true, "net_moment_μB_per_formula_unit": 0.0, "site_moments_μB": {"Sc": [0.17, -0.17], "Pa": [1.1, -1.1]}, "with_spin_orbit": {"sizes_of_spin_moments_μB": {"Sc": 0.17, "Pa": 0.99}}, "without_it_on_the_same_k_points": {"sizes_of_spin_moments_μB": {"Sc": 0.17, "Pa": 1.11}}, "list_of_orders": [{"order": "the ground state's order (spins opposed in none of the Pa–Pa pairs at 7.03 Å and all at 7.92 Å)", "energy_meV_per_magnetic_atom": -7.2}, {"order": "parallel spins", "energy_meV_per_magnetic_atom": 0}, {"order": "spins opposed in 1/3 of the Pa–Pa pairs at 7.03 Å and half at 7.92 Å", "energy_meV_per_magnetic_atom": 12.6}, {"order": "spins opposed in 2/3 of the Pa–Pa pairs at 7.03 Å and none at 7.92 Å", "energy_meV_per_magnetic_atom": 17.9}]}, "ground_state": {"method": "r²SCAN+rVV10", "program": "dft", "energy_above_hull_meV_per_atom": 23}, "notes_on_the_results": {"notes": ["By their coarse meshes of k-points, the list's energies can be several meV off.", "Spins are parallel out to 7.03 Å, and opposed in all of the Pa–Pa pairs at 7.92 Å and in all at 8.90 Å. The spins form alternating (001) layers, 7.6 Å apart. With its spins parallel, the net moment is 1.85 μB per formula unit, which counts the spin outside the spheres too.", "This is the lowest state found from eight collinear starts. The list's distances and energies, per Pa, are from rougher runs with fewer k-points, on the structure relaxed from parallel spins. With the full k-points, and relaxed only where that promised a gain, this state lies 8.8 meV per Pa below parallel spins. Relaxing this order promised next to no gain, so its structure is the one to which the parallel start relaxed. The list leaves out further states, from +18.1 up."]}}